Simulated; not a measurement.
{"formula": "KMn2InBr6", "space_group": "C2/c", "property": "electric field gradients and quadrupole couplings", "method": {"name": "r²SCAN+U+rVV10 (U = 1.7 eV on Mn)", "program": "dft", "known_error": "In our tests on 74 crystals, none a known magnet or with a U, 83 quadrupole couplings lay typically 10% from the measured ones, but small ones can be far off, and in four salts with nearly degenerate d orbitals Fe's Mössbauer splittings were mostly 1.6 to 3 times too large."}, "notes": ["The gradients are for atoms at rest. Vzz is the tensor's principal value of largest size. A coupling is the size of eQVzz/h, for the isotope's tabulated quadrupole moment Q (Stone, IAEA, INDC(NDS)-0833, 2021). A site's number counts its element's sites in the structure's order.", "Spin–orbit coupling is left out, which can move the gradients at and beside In. In our tests it moved some heavy elements' by next to nothing, and Bi's in Bi₂Se₃ by over half.", "The gradients are those of the magnetic state, whose order, uneven filling of the orbitals or slight distortion can give a site a gradient or an asymmetry that the structure's symmetry forbids. Where it makes a site's atoms differ, the largest is given. An NQR line leaves out the hyperfine field of that order, which would split it.", "The remaining notes are on the crystal's structure and ground state.", "In our tests on five chlorides and bromides, the gap in r²SCAN with a U was up to 1.5 eV too narrow.", "r²SCAN+U+rVV10 can choose the wrong magnetic order, or give one to a crystal that really has none."], "caution": "The crystal's structure or ground state is in some doubt; see the notes after the results.", "structure": {"cell": {"a": 15.003, "b": 11.749, "c": 7.695, "beta": 104.47}, "sites": [["K", "4e", 0, 0.176, 0.25], ["Mn", "8f", 0.2005, 0.1106, 0.741], ["In", "4e", 0, 0.5476, 0.25], ["Br", "8f", 0.1353, 0.3612, 0.1115], ["Br", "8f", 0.1346, 0.2931, 0.6054], ["Br", "8f", 0.1285, 0.0356, -0.0074]], "relaxed_in": "r²SCAN+U+rVV10 (U = 1.7 eV on Mn)", "starting_structure": "a calculated one from the Alexandria database"}, "values": {"sites": {"K": {"Vzz_1e21_V_per_m2": -0.71, "asymmetry": 0.41, "isotope": "39K", "quadrupole_coupling_size_MHz": 1.04, "highest_NQR_line_MHz": 0.535}, "Mn": {"Vzz_1e21_V_per_m2": 4.0, "asymmetry": 0.65, "isotope": "55Mn", "quadrupole_coupling_size_MHz": 31.9, "highest_NQR_line_MHz": 8.95}, "In": {"Vzz_1e21_V_per_m2": -1.43, "asymmetry": 0.51, "isotope": "115In", "quadrupole_coupling_size_MHz": 26.6, "highest_NQR_line_MHz": 4.35}, "Br1": {"Vzz_1e21_V_per_m2": 17.5, "asymmetry": 0.03, "Vzz_axis": "towards a neighbouring Mn", "isotope": "79Br", "quadrupole_coupling_size_MHz": 131, "highest_NQR_line_MHz": 65.3}, "Br2": {"Vzz_1e21_V_per_m2": 16.3, "asymmetry": 0.29, "Vzz_axis": "towards a neighbouring Mn", "isotope": "79Br", "quadrupole_coupling_size_MHz": 122, "highest_NQR_line_MHz": 61.7}, "Br3": {"Vzz_1e21_V_per_m2": 18.0, "asymmetry": 0.6, "Vzz_axis": "at 25° to its shortest bond (to Mn)", "isotope": "79Br", "quadrupole_coupling_size_MHz": 134, "highest_NQR_line_MHz": 71.0}}}, "ground_state": {"method": "r²SCAN+U+rVV10", "program": "dft", "energy_above_hull_meV_per_atom": 88, "magnetic_order": "antiferromagnetic"}, "notes_on_the_results": {"notes": ["By Löwdin's projections, Br1's p orbital along the axis of Vzz holds 1.76 electrons, and the two across it 1.89 each on average; Br2's p orbital along the axis of Vzz holds 1.77 electrons, and the two across it 1.91 each on average; Br3's p orbital along the axis of Vzz holds 1.80 electrons, and the two across it 1.92 each on average. These counts move charge from anions to cations, so they compare only between sites with like neighbours, and to about 0.03 electron. In our tests an imbalance of under 0.2 electron followed the gradient poorly.", "The remaining notes are on the crystal's structure and ground state.", "The crystal's relaxation moved far from the starting structure."]}, "run_times": {"this_property": ["r²SCAN+U+rVV10 single point with electric field gradients (40 atoms, 32 k-points, spin-polarised): 3.1 min on 16 vCPUs (Intel Xeon).", "r²SCAN+U+rVV10 single point (40 atoms, 32 k-points, spin-polarised): 4.3 min on 16 vCPUs (Intel Xeon).", "Together these used 2.0 vCPU-hours."]}}